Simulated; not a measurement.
{"formula": "Ba2Au4InBi3", "space_group": "P-4m2", "property": "Mössbauer parameters", "of": {"nucleus": "197Au"}, "method": {"name": "r²SCAN+rVV10", "program": "dft", "known_error": "Those of linear gold(I) were 11 to 38% too small, and those of square-planar gold(III) up to 1.9 mm/s off, most of all where the measured one is near zero."}, "notes": ["Spin–orbit coupling is left out, which can move the gradients at and beside Au, In and Bi. In our tests it moved some heavy elements' by next to nothing, and Bi's in Bi₂Se₃ by over half.", "Where the asymmetry is near 1, the signs and Vzz's axis say little.", "The line was fitted to shifts from −1.47 to +2.45 mm/s, so one outside that range may be further off."], "caution": "Some of these results are doubtful; see the notes after them.", "values": {"sites": {"Au1": {"isomer_shift_mm_per_s": null, "quadrupole_splitting_mm_per_s": -0.78, "Vzz_1e21_V_per_m2": -7.34, "asymmetry": 0, "Vzz_axis": "along c"}, "Au2": {"isomer_shift_mm_per_s": null, "quadrupole_splitting_mm_per_s": -0.61, "Vzz_1e21_V_per_m2": -5.74, "asymmetry": 0, "Vzz_axis": "along c"}, "Au3": {"isomer_shift_mm_per_s": null, "quadrupole_splitting_mm_per_s": -0.27, "Vzz_1e21_V_per_m2": -2.31, "asymmetry": 0.83, "Vzz_axis": "along c (towards a neighbouring Bi)"}}}, "structure": {"cell": {"a": 4.951, "c": 11.356}, "sites": [["Ba", "2g", 0, 0.5, 0.2371], ["Au", "1a", 0, 0, 0], ["Au", "1b", 0.5, 0.5, 0], ["Au", "2g", 0, 0.5, 0.6248], ["In", "1c", 0.5, 0.5, 0.5], ["Bi", "1d", 0, 0, 0.5], ["Bi", "2g", 0, 0.5, 0.8701]], "relaxed_in": "r²SCAN+rVV10", "starting_structure": "a calculated one from the Alexandria database"}, "ground_state": {"method": "r²SCAN+rVV10", "program": "dft", "energy_above_hull_meV_per_atom": 42, "magnetic_order": "none"}, "notes_on_the_results": {"notes": ["The parameters are for atoms at rest. Velocities are for the γ ray of 77.3 keV. The splitting has the sign of eQVzz, for the ground level's tabulated quadrupole moment Q of +547 mb (Stone, IAEA, INDC(NDS)-0833, 2021). A site's number counts its element's sites in the structure's order.", "At Au1 the isomer shift comes out as +2.32 mm/s.", "At Au2 the isomer shift comes out as +2.46 mm/s.", "At Au2, a coarser mesh of k-points changes the quadrupole splitting by 0.04 mm/s.", "At Au3 the isomer shift comes out as +3.30 mm/s.", "At Au3, a coarser mesh of k-points changes the quadrupole splitting by 0.03 mm/s.", "By Löwdin's projections in the DFT code, Au1's d orbitals hold 9.72 electrons, and dxy + dx²−y² − (dxz + dyz)/2 − dz² is +0.01, with z along the axis of Vzz; Au2's d orbitals hold 9.72 electrons, and dxy + dx²−y² − (dxz + dyz)/2 − dz² is +0.01, with z along the axis of Vzz; Au3's d orbitals hold 9.65 electrons, and dxy + dx²−y² − (dxz + dyz)/2 − dz² is −0.01, with z along the axis of Vzz. These counts move charge from anions to cations, so they compare only between sites with like neighbours, and to about 0.03 electron. A positive imbalance makes Vzz more positive, but uneven p orbitals, which aren't counted, often outweigh it.", "The isomer shift is against a source in Pt, from the density at the nucleus by a straight line that is fitted to the measured shifts of 12 sites. It misses those by nearly a fifth of their range, so the shift isn't given as a value."]}, "run_times": {"this_property": ["r²SCAN+rVV10 single point with electric field gradients (10 atoms, 1,440 k-points): 8.7 min on 4 vCPUs (Intel Xeon).", "r²SCAN+rVV10 single point with electric field gradients on a coarser k-mesh as a check (10 atoms, 648 k-points): 82 s on 4 vCPUs (Intel Xeon).", "r²SCAN+rVV10 single point (10 atoms, 294 k-points): 54 s on 4 vCPUs (AMD EPYC).", "Together these used 44 vCPU-minutes."]}}